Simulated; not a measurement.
{"material": "bilayer Ti₅P₂Te₄", "family": "van der Waals bilayers", "design": {"layer": "Ti5P2Te4"}, "joint": "bilayer Ti₅P₂Te₄", "method": "Two layers in vacuum, at 0 K, with their atoms and lattice relaxed in r²SCAN+rVV10 (PAW, 500 eV, and 700 eV for the lattice). They are also pressed up to 1.2 Å closer and relaxed again, and the lower minimum is kept. Stiffnesses are those between the layers' centres of mass, with each plane of atoms free to move as a whole, and that for shear is the mean of two directions. The parted layers keep the joint's lattice. Where a crystal has two unlike gaps that alternate, only one is calculated. Band gaps are found on a k-mesh, where any spin–orbit shift is r²SCAN's, and any shift to HSE06 is interpolated from a mesh that may be coarser. Energies and forces have no spin–orbit coupling or dipole correction. No other stacking, magnetic order or charge-density wave is sought.", "check_against_measurements": {"summary": "Against the shear modes of few-layer graphene, hBN and 18 stacks of chalcogenides, measured by Raman scattering or pump and probe, the mean shear stiffness was 38% off in a change between two of them, and it met the check's bar only without Bi₂Te₃ (Zhao et al., 2014), which had been set aside beforehand. It was too low in every case, and by 26 to 62% in the tellurides, among them MnBi₂Te₄ (Bartram et al., 2022), the only magnet or ternary, and one crystal's softer direction was threefold off (Froehlicher et al., 2017). Against breathing modes the normal stiffness was too low in 17 of 20 crystals, and most of its error is from Bi₂Te₃ and MnBi₂Te₄, whose measurements others contradict. The gap was 0.15 Å wider on average than 26 bulk crystals' (Crystallography Open Database), or 0.08 Å without the four whose outermost atoms are pnictogens. The work of separation missed its bar, and at 0.19 J/m² off in a change did no better than predicting none.", "properties": {"shear stiffness": {"bar": "met", "least_change_taken_as_resolved": "40%"}, "normal stiffness": {"bar": "missed, with an error in a change of 76% on all 20 crystals, against a bar of 28%, and 104% for predicting no change", "least_change_taken_as_resolved": "80%"}, "gap between the layers": {"bar": "missed, with an error in a change of 0.33 Å, against a bar of 0.15, and 0.64 for predicting no change", "least_change_taken_as_resolved": "0.35 Å"}}, "failed": {"work of separation": "an error in a change of 0.19 J/m², against a bar of 0.10 and 0.19 for predicting no change"}}, "start": "The layers began as they lie in a library's structure of the crystal, which a learned potential had relaxed. The library doesn't list that structure as measured. Their gap began at 3.74 Å. Once relaxed, they were pressed 1.2 Å closer and relaxed again, which led to the same energy, within 0.002 J/m².", "spins": "The calculation has no spin polarisation.", "k_mesh": [17, 17], "values": {"normal_stiffness_GPa_per_nm": 40.3, "breathing_mode_per_cm": 13.8, "breathing_mode_share_of_rigid_motion": 0.99, "shear_stiffness_GPa_per_nm": 13.4, "shear_modes_per_cm": [7.9, 8.1], "gap_between_outermost_nuclei_angstrom": 3.428, "nearest_atoms": "Te–Te", "nearest_distance_angstrom": 4.02, "work_of_separation_J_per_m2": 0.377, "rigid_pull_angstrom_and_J_per_m2": [[-0.358, 0.0442], [-0.178, 0.0095], [0.002, 0.0], [0.182, 0.0074], [0.362, 0.0255], [0.542, 0.0497], [0.722, 0.0767], [0.902, 0.1042], [1.082, 0.1308]], "one_layer_as_it_lies_in_the_joint": {"method": "r²SCAN+rVV10 without spin–orbit coupling", "band_gap_eV": 0}, "bilayer": {"method": "r²SCAN+rVV10 without spin–orbit coupling", "band_gap_eV": 0}}, "structure_before_relaxing": {"lattice_angstrom": [[3.6864, 0.0, 0.0], [-1.8432, 3.1925, 0.0], [0.0, 0.0, 51.84]], "symbols": ["Ti", "P", "Ti", "Te", "Ti", "Ti", "Te", "Te", "Ti", "P", "Te", "Ti", "P", "Ti", "Te", "Ti", "Ti", "Te", "Te", "Ti", "P", "Te"], "positions_angstrom": [[0.0, 0.0, 19.73], [1.843, 1.064, 20.95], [0.0, 0.0, 16.053], [0.0, 2.128, 17.824], [0.0, 2.128, 22.234], [0.0, 0.0, 12.375], [1.843, 1.064, 14.281], [0.0, 0.0, 24.049], [1.843, 1.064, 9.871], [0.0, 2.128, 11.156], [0.0, 0.0, 8.056], [1.843, 1.064, 39.465], [0.0, 2.128, 40.684], [1.843, 1.064, 35.787], [0.0, 0.0, 37.559], [0.0, 0.0, 41.969], [1.843, 1.064, 32.11], [0.0, 2.128, 34.016], [1.843, 1.064, 43.784], [0.0, 2.128, 29.606], [0.0, 0.0, 30.89], [1.843, 1.064, 27.791]], "layer": [0, 0, 0, 0, 0, 0, 0, 0, 0, 0, 0, 1, 1, 1, 1, 1, 1, 1, 1, 1, 1, 1]}, "structure": {"lattice_angstrom": [[3.6471, 0.0, 0.0], [-1.8235, 3.1584, 0.0], [0.0, 0.0, 51.84]], "symbols": ["Ti", "P", "Ti", "Te", "Ti", "Ti", "Te", "Te", "Ti", "P", "Te", "Ti", "P", "Ti", "Te", "Ti", "Ti", "Te", "Te", "Ti", "P", "Te"], "positions_angstrom": [[0.0, 0.0, 19.847], [1.824, 1.053, 21.093], [0.0, 0.0, 16.153], [0.0, 2.106, 17.932], [0.0, 2.106, 22.393], [0.0, 0.0, 12.458], [1.824, 1.053, 14.373], [0.0, 0.0, 24.205], [1.824, 1.053, 9.913], [0.0, 2.106, 11.21], [0.0, 0.0, 8.093], [1.824, 1.053, 39.38], [0.0, 2.106, 40.628], [1.824, 1.053, 35.685], [0.0, 0.0, 37.465], [0.0, 0.0, 41.925], [1.824, 1.053, 31.991], [0.0, 2.106, 33.906], [1.824, 1.053, 43.745], [0.0, 2.106, 29.445], [0.0, 0.0, 30.745], [1.824, 1.053, 27.633]], "layer": [0, 0, 0, 0, 0, 0, 0, 0, 0, 0, 0, 1, 1, 1, 1, 1, 1, 1, 1, 1, 1, 1]}, "run_times": ["r²SCAN+rVV10 relaxation of the lattice in the DFT code, 2 runs (22 atoms): 174 to 208 s each on 16 vCPUs (AMD EPYC).", "r²SCAN+rVV10 relaxation, 3 runs (11 to 22 atoms): 16 to 41 s each on 16 vCPUs (AMD EPYC).", "r²SCAN+rVV10 single points, 19 runs (22 atoms): 58 to 2,664 s each on 16 vCPUs (AMD EPYC, Intel Xeon).", "r²SCAN+rVV10 band edges, 2 runs (11 to 22 atoms): 12 to 17 s each on 16 vCPUs (AMD EPYC)."]}